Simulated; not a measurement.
{"formula": "HoAuSn", "space_group": "P6_3mc", "property": "orbital make-up of the electronic states", "method": {"name": "r²SCAN, with Löwdin's projections of the states", "program": "our DFT code", "known_error": "In our tests on 61 crystals, our DFT code and VASP agreed within 0.05 eV on a centre and 1 point on a share nine times in ten, but another choice of orbitals often changes a share by 10 to 60% of itself, and typically moves a centre by 0.1 eV, or by 0.3 for an early metal's d and 0.7 for a metal's p."}, "notes": ["Our DFT code projects the states on free atoms' orbitals, made orthogonal by Löwdin's method, and our own script averages over energy, so counts and shares are approximate.", "A shell's centre is the mean energy of the middle 80% of its filled states, over all its element's atoms, and its marks are the means around their 10% and 90% points. Its count includes its share of the bonds, so a formally empty shell has one too.", "Energies are from the Fermi level, and states are counted down to −12 eV, or −17 for Ho 5d, Sn 5s and Sn 5p. A shell may have gaps between its marks, so its centre is a mean and needn't be a level. Weight in a distant band can pull a mark far out, and the centre too.", "Densities of states are of both spins, and are converged to about 5%, except beside narrow peaks and in dips. Those at the Fermi level are averaged over about 0.1 eV, so beside a steep edge they take in its tail.", "The rest of the states lies in shells that aren't named, such as most elements' outer s, or in no orbital, as between the atoms. Most metals' empty p shells aren't projected on, so their neighbours' counts and shares take in part of that weight.", "The d shell of Ho is wide enough to take in part of the neighbours' states, so its weight in the filled states and at the Fermi level can be too high.", "These states are calculated without spin–orbit coupling, which would split Au 5d and Sn 5p.", "The remaining notes are on the crystal's structure and ground state.", "A real form can lie above another if it is made at high pressure or temperature. DFT can also misrank two forms, as r²SCAN puts rutile above anatase, and hcp Co above bcc.", "Ho is calculated as trivalent, with its 4f electrons held in the core, so their moment and levels are left out. Its PAW file is pslibrary's, regenerated with an added f projector that was set by agreement with VASP.", "The ground state's values with spin–orbit coupling are our DFT code's without it, plus the changes that VASP finds in r²SCAN, since our DFT code can't add it with our PAW files that hold 4f electrons in the core."], "structure": {"cell": {"a": 4.649, "c": 7.432}, "sites": [["Ho", "2a", 0, 0, 0], ["Au", "2b", "1/3", "2/3", 0.1664], ["Sn", "2b", "1/3", "2/3", 0.7733]], "relaxed_in": "r²SCAN", "starting_structure": "a calculated one from the Materials Project"}, "values": {"filled_shells": {"Ho 5d": {"electrons_per_atom": 2.2, "centre_eV": -3.23, "lower_mark_eV": -7.6, "upper_mark_eV": -1.1}, "Au 5d": {"electrons_per_atom": 9.5, "centre_eV": -5.77, "lower_mark_eV": -6.5, "upper_mark_eV": -4.6}, "Sn 5s": {"electrons_per_atom": 1.4, "centre_eV": -8.41, "lower_mark_eV": -9.9, "upper_mark_eV": -3.9}, "Sn 5p": {"electrons_per_atom": 3.2, "centre_eV": -3.36, "lower_mark_eV": -6.5, "upper_mark_eV": -1.4}}, "states_at_the_fermi_level_per_eV_per_atom": 0.11, "mean_states_per_eV_per_atom_in_ranges_from_the_fermi_level": {"−1.5 to 0 eV": 0.23, "−0.3 to 0 eV": 0.045, "0 to 0.3 eV": 0.31, "0 to 1.5 eV": 0.51}, "shares_at_the_fermi_level_percent": {"Ho 5d": 59, "Sn 5p": 20, "Au 5d": 10, "Sn 5s": 1, "the rest": 10}, "states_at_the_fermi_level_per_eV_per_atom_of_its_element": {"Ho 5d": 0.2, "Au 5d": 0.034, "Sn 5s": 0.004, "Sn 5p": 0.069}}, "ground_state": {"method": "r²SCAN", "program": "our DFT code", "energy_above_hull_meV_per_atom": 64, "magnetic_order_without_4f_moments": "none"}, "notes_on_the_results": {"notes": ["Within 1.5 eV of the Fermi level the density of states, per eV and atom and averaged over about 0.1 eV, is highest (1.04) at +1.00 eV. It stays above half of that from +0.78 to +1.23 eV. Within 1.5 eV of the Fermi level it is lowest (0.034) at −0.20 eV.", "The remaining notes are on the crystal's structure and ground state.", "The crystal lies 64 meV per atom above another structure of this formula, a measured one (COD 1510180) in space group F-43m."]}, "run_times": {"this_property": ["Our DFT code, r²SCAN single point with density of states (6 atoms, 405 k-points, 2,304-point k-mesh for the density of states): 51 s on 4 vCPUs (AMD EPYC)."]}}